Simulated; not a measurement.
{"formula": "ThAg2", "space_group": "P6/mmm", "property": "optical response and colour of a metal", "method": {"name": "r²SCAN", "program": "dft", "known_error": "In our tests on 21 metals, its reflectance near 633 nm missed the measured one by 4 percentage points in the median, but by 19 to 28 in copper, TiN and AuAl₂, and in an earlier test by 38 in VN."}, "notes": ["The spectrum is that of independent particles, without local fields or spin–orbit coupling. The free electrons' damping isn't calculated, but taken as 0.1 eV. The transitions between bands are smeared by 0.1 eV, and their lifetimes, which would smooth peaks and dips, are left out.", "A reflectance is a flat surface's at normal incidence, and the colour is that of its mirror reflection in daylight. They and ε are means over polarisations. The film is free-standing and has that mean ε, and the sunlight is AM1.5G. The sphere is far smaller than the wavelength, and a value for a range is a mean over photon energy.", "r²SCAN puts the filled d bands of Ag too high, so any transitions from them begin too low, in a true metal by some tenths of an eV.", "The lowest plasmon is taken as the first energy at which ε₁ rises through zero with an ε₂ under 2, or under 5 if that zero is sharp. The strongest peak of energy loss can lie far higher. Over 8 eV ε₁ often grazes zero, so the plasmon can be many eV wide, and another zero could have counted. Its energy hasn't been tested against measurement."], "structure": {"cell": {"a": 4.867, "c": 3.348}, "sites": [["Th", "1a", 0, 0, 0], ["Ag", "2d", "1/3", "2/3", 0.5]], "relaxed_in": "r²SCAN", "starting_structure": "a measured one from the Crystallography Open Database"}, "values": {"unscreened_plasma_energy_of_free_electrons_eV": 4.03, "least_unscreened_plasma_energy_over_polarisations_eV": 3.92, "polarisation_of_plasmon_and_onset": "none, as they are those of the mean ε", "lowest_plasmon_eV": 11.3, "interband_onset_eV": null, "reflectance_percent": {"450 nm": 53, "550 nm": 67, "633 nm": 69, "650 nm": 70}, "permittivity_at_633_nm": {"ε1": -13, "ε2": 17}, "interband_ε2": {"0.5 eV": 59, "0.75 eV": 51, "1 eV": 50, "1.25 eV": 47, "1.5 eV": 41, "2 eV": 16, "3 eV": 9.5, "5 eV": 6.4}, "plasmonic_quality_−ε1/ε2_at_633_nm": 0.77, "colour_CIELAB": {"L*": 85, "a*": -1, "b*": 11, "C*": 11}, "sunlight_absorbed_by_an_opaque_piece_percent": 34, "daylight_through_a_10_nm_film_percent": 30, "width_of_hyperbolic_range_eV": 0.0, "absorption_of_a_small_sphere_in_water_um2_per_um3": {"400 to 700 nm": 23, "700 to 1350 nm": 3.3}, "mean_interband_ε2_from_800_to_2500_nm": 49}, "ground_state": {"method": "r²SCAN", "program": "dft", "energy_above_hull_meV_per_atom": 0, "magnetic_order": "none"}, "notes_on_the_results": {"notes": ["The free electrons' plasma energy is 4.03 eV (3.9 across c and 4.3 along c). The mean ε₁ first rises through zero at 0.78 eV, but with an ε₂ of 54 that is too damped to count as a plasmon. The lowest zero that is sharp, or has little loss, is the plasmon at 11.30 eV.", "Up to 8 eV, the mean ε₂ of the transitions between bands has local peaks of 7.5 at 5.1 eV and 7.3 at 6.8 eV. It is already over 1 at 0.3 eV, the lowest energy that is looked at, so no onset is given. A clear window, in which it stays under 1 just above the plasmon, is looked for only where the plasmon lies under 5 eV.", "The absorption of a small sphere of it in water has no strong, clear peak between 0.5 and 5 eV, but rises to 63 μm² per μm³ by 5 eV. The sphere's plasmon needs ε₁ near −3.5 and a small ε₂.", "From 4.07 eV to 5.14 eV, ε₁ is negative for one polarisation and positive for another, and that is the widest of several such stretches. But to count as hyperbolic it has to be larger in size than ε₂ in both, and no such range is 0.05 eV wide. Within that stretch it comes nearest at 4.92 eV, where ε is 3.1 + 5.8i across c and −3.1 + 4.8i along c."]}, "run_times": {"this_property": ["r²SCAN single point with independent-particle optics (3 atoms, 1,053 k-points, 33 empty bands): 16 min on 4 vCPUs (AMD EPYC)."]}}